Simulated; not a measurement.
{"step": "Al(acac)(CH3)* → Al(CH3)* + acac*", "abbreviations": {"acac": "acetylacetonate, C5H7O2"}, "face": "Rh(211)", "about": "Part of a network of reactions for the thermal atomic layer deposition of Rh on itself. The slab was cut from the crystal at rev-vdW-DF2's lattice (a = 3.811 Å), and is 8.4 Å thick, with its lowest 50% of atoms held. It has (111) terraces three atoms wide, between (100) steps. In rev-vdW-DF2's tests of this slab with Cl, CO and an adatom, a finer k-mesh than the energies' moved an energy of adsorption by up to 0.02 eV (1.3%), a wider cell (where the site was the same) by 0.006 eV (0.4%), and more held layers by 0.03 eV (1.7%), where the percentages are of those energies' mean size. The clean slab has no moment in rev-vdW-DF2, but r²SCAN+rVV10 has a magnetic state that is 2 meV an atom lower, which isn't used.", "method": "Plane-wave PAW DFT in our DFT code. rev-vdW-DF2 made the structures and vibrations, from starts that learned potentials proposed, and r²SCAN+rVV10, optB88-vdW and RPBE are single points on those structures. optB88-vdW is close kin to rev-vdW-DF2, so their agreement shows little, and RPBE has no dispersion, so it binds large fragments too weakly. A star marks what is adsorbed. Each fragment is alone in its cell on a clean face, where a film that grows is crowded and rough. Energies are electronic, with no zero-point energy unless they say so. The slab is Rh72, with its lowest 36 atoms held, in a cell of 1.07 nm² by 25 Å, with a dipole correction. Its k-mesh is 2×2 shifted for structures and 3×3 for energies, which are extrapolated from a Gaussian smearing of 0.2 eV. Each energy had a search for lower electronic states. rev-vdW-DF2's also tested for a magnet, and the other methods have spin only where it found one. Wavenumbers are with the slab held still, so by the reduced mass the stretch of a bond to one of its atoms is too low, by up to about half where that atom is much the lighter. Reactants and products are each at their lowest found, and apart, from runs that aren't among those timed here. Atoms count as bonded within 1.22 times the sum of their covalent radii plus 0.1 Å, and hollows of different stacking aren't told apart.", "search": "The learned potential PET-MAD began 32 scans, and refined the lowest, which it also tried at 24 other places. Another learned potential climbed from 32 copies of the lowest tops. DFT tried 3 of the lowest paths, and a lower one may exist. Moves between sites and conformers are taken to be faster than the step. One calculator jumped between all these structures, which is the likely cause of any warning on its trajectory's energy.", "known_errors": ["Against 15 barriers of small molecules on Ru, Rh, Ir and NiAl, derived from measurements (three are those of functionals that match molecular beams, one of them RPBE), the mean absolute error was 0.41 eV (46% of the mean size) in rev-vdW-DF2, 0.50 (55%) in r²SCAN+rVV10, 0.35 (39%) in optB88-vdW and 0.16 (18%) in RPBE. On average rev-vdW-DF2 put the 7 from the gas 0.56 eV (77%) too low, the 5 splittings on the surface 0.29 eV (31%) too low and the 3 recombinations 0.28 eV (22%) too high. In rev-vdW-DF2, 29 differences between them of over 0.2 eV (0.87 on average) were 58% off, and 86% had the right sign. So rev-vdW-DF2 missed our pass mark (0.2 eV and 25%, with differences under 50% off and 85% right in sign). RPBE met it. Trends between faces are barely tested. No measured case had a halogen, a precursor or a large ligand, or was on Mo or a silicide.", "In all 26 whole reactions that were checked against tabulated enthalpies (of metal halides, carbonyls and RuO₄), all four methods put the way from the gaseous precursor to the film too far uphill, by a mean 1.6 to 1.9 eV a molecule (47% to 57% of the mean size). Their spread doesn't show this error, and how it's shared among the steps is unknown.", "A random 162 steps were searched again on PET-MAD alone, about three times as hard and from another seed. In rev-vdW-DF2 its top was over 0.1 eV lower (about 14% of a typical barrier) in 24, and that much higher in 11. Only 10 of the lower ones were converged saddles that lead to the products, and those were at most 0.5 eV lower.", "As a test of the program alone, VASP made r²SCAN+rVV10 single points on the same structures for 1099 steps of smaller fragments without spin. Its barriers differed from our DFT code's by a mean 0.004 eV (0.6% of their mean size), and by at most 0.03."], "outcome": "The top is a saddle that was converged on DFT's forces, with a negative curvature along its mode. DFT relaxations from its two sides gave the structures before and after it. Those could stop at 0.05 eV/Å, so either may be a shelf and no true minimum. It's the highest point of a path of several stages, not all of which DFT followed. The reactants are still whole on both sides of this saddle, so it only changes how they're bound. A further search went on from there towards the products, and its top lies 0.07 eV lower in rev-vdW-DF2.", "top_above_the_reactants_eV": {"rev-vdW-DF2": 1.24, "r²SCAN+rVV10": 1.36, "optB88-vdW": 1.22, "RPBE": 1.17, "range": "0.19 eV, 15% of their mean size (0.14 eV without RPBE)"}, "reaction_energy_eV": {"rev-vdW-DF2": 0.47, "r²SCAN+rVV10": 0.56, "optB88-vdW": 0.43, "RPBE": 0.09, "range": "0.47 eV, 121% of their mean size (0.13 eV without RPBE)", "signs": "agree"}, "rates": {"about": "By transition-state theory, at kT/h over the highest in free energy of the top and the two sides, with no tunnelling, diffusion or count of equivalent paths. Where two fragments meet, a constant is per site, and is to be multiplied by both coverages. The adsorbate's atoms vibrate harmonically on a rigid slab, with imaginary modes and those under 50 cm⁻¹ raised to that, which understates the entropy of what is loosely bound.", "°C": [200, 300, 400], "forward": {"rev-vdW-DF2_zero_point_change_to_the_top_eV": -0.03, "rev-vdW-DF2_prefactor_over_the_top_at_300_°C_per_s": "5.8e+13", "log10_rate_constant_per_s": {"rev-vdW-DF2": [0.8, 3.1, 4.7], "r²SCAN+rVV10": [-0.5, 2.1, 3.9], "optB88-vdW": [1.0, 3.3, 4.9], "RPBE": [1.5, 3.7, 5.2], "range": [2.0, 1.6, 1.3], "range_without_RPBE": [1.5, 1.2, 1.0]}}, "backward": {"rev-vdW-DF2_zero_point_change_to_the_top_eV": -0.02, "rev-vdW-DF2_prefactor_over_the_top_at_300_°C_per_s": "4.5e+11", "log10_rate_constant_per_s": {"rev-vdW-DF2": [3.6, 5.0, 6.0], "r²SCAN+rVV10": [3.3, 4.8, 5.8], "optB88-vdW": [3.5, 4.9, 5.9], "RPBE": [0.3, 2.2, 3.6], "range": [3.3, 2.8, 2.4], "range_without_RPBE": [0.3, 0.2, 0.2]}}}, "in_rev-vdW-DF2": {"apart": {"Al(acac)(CH3)*": "Al to 5 Rh; C to 1 Rh (×4); O to 1 Rh", "Al(CH3)*": "Al to 5 Rh", "acac*": "O to 1 Rh (×2); C to 1 Rh (×2)"}, "along_the_path": {"before": {"eV_against_the_top_on_the_structures_mesh": -1.26, "parting_Al1–O19_Å": 1.9, "bonded": "Al to 5 Rh; C to 1 Rh (×4); O to 1 Rh"}, "top": {"eV_against_the_top_on_the_structures_mesh": 0.0, "parting_Al1–O19_Å": 1.98, "bonded": "Al to 5 Rh; C to 1 Rh (×3); O to 1 Rh (×2)"}, "after": {"eV_against_the_top_on_the_structures_mesh": -0.08, "parting_Al1–O19_Å": 2.04, "bonded": "Al to 5 Rh; O to 1 Rh (×2); C to 1 Rh (×2)"}}, "at_the_top": {"bonds_to_the_slab_Å": {"Al1–Rh(s)": [2.56, 2.61, 2.72, 2.75, 3.06], "C10–Rh(s)": [2.35], "O11–Rh(s)": [2.12], "C12–Rh(s)": [2.3], "C14–Rh(s)": [2.12], "O19–Rh(s)": [2.17]}, "own_bonds_Å": {"Al1–C2": 1.97, "C6–C10": 1.51, "C10–O11": 1.3, "C10–C12": 1.46, "C12–C14": 1.48, "C14–C15": 1.51, "Al1–O19": 1.98, "C14–O19": 1.35}, "bader_charge_e": 0.53, "bader_charges_e": {"Al1": 2.07, "C2": -0.69, "C6": -0.0, "C10": 0.69, "O11": -1.06, "C12": -0.11, "C14": 0.54, "C15": 0.03, "O19": -1.17}, "work_function_eV": {"clean": 5.15, "with_it": 4.56}, "d_band_centre_of_the_bonded_atoms_when_clean_eV": -1.78, "largest_move_of_a_slab_atom_Å": 0.18, "wavenumbers_cm-1": "50i 61 66 73 83 122 130 137 162 171 195 216 227 236 263 298 322 363 396 452 503 570 610 616 623 659 750 842 873 948 975 979 994 1113 1144 1184 1243 1335 1338 1346 1378 1379 1389 1403 1411 1412 1417 2909 2912 2916 2969 2975 2997 3007 3007 3013 3016", "structure_Å": "Al1 0.00 0.00 1.01; C2 1.07 0.80 2.46; H3 1.27 0.00 3.19; H4 0.50 1.60 2.95; H5 2.03 1.22 2.12; C6 -0.99 -4.73 2.37; H7 -1.11 -4.78 3.46; H8 -0.01 -5.15 2.12; H9 -1.79 -5.33 1.91; C10 -1.07 -3.28 1.97; O11 -0.02 -2.54 2.15; C12 -2.39 -2.70 1.71; H13 -3.24 -3.35 1.96; C14 -2.63 -1.27 1.97; C15 -3.90 -0.90 2.71; H16 -4.12 0.17 2.58; H17 -4.75 -1.48 2.35; H18 -3.76 -1.10 3.78; O19 -1.64 -0.36 2.06; Rh(s) -0.85 1.15 -1.34; Rh(s) 1.23 -0.56 -1.34; Rh(s) 1.57 1.99 -0.70; Rh(s) -2.36 -0.49 0.02; Rh(s) -0.10 -2.37 0.03; Rh(s) -2.62 -3.11 -0.55"}}, "run_times": ["a search for a fragment's poses with the learned potential PET-MAD (91 atoms): 956 s on 16 vCPUs (AMD EPYC).", "a search for a step's saddles with the learned potential PET-MAD, 2 runs (91 atoms): 1,179 to 3,045 s each on 16 vCPUs (AMD EPYC).", "rev-vdW-DF2 search for a saddle and its ends in our DFT code, with the learned potential PET-MAD choosing the steps, 3 runs (91 atoms): 889 to 2,021 s each on 16 vCPUs (AMD EPYC, Intel Xeon).", "rev-vdW-DF2 relaxation of a slab in our DFT code (72 atoms): 34 s on 16 vCPUs (AMD EPYC).", "rev-vdW-DF2 single point on a slab in our DFT code, with a search for lower electronic states, 3 runs (72 to 91 atoms): 25 to 751 s each on 16 vCPUs (AMD EPYC).", "r²SCAN+rVV10 single point on a slab in our DFT code, with a search for lower electronic states, 2 runs (72 to 91 atoms): 122 to 183 s each on 16 vCPUs (AMD EPYC).", "optB88-vdW single point on a slab in our DFT code, with a search for lower electronic states, 2 runs (72 to 91 atoms): 38 to 151 s each on 16 vCPUs (AMD EPYC, Intel Xeon).", "RPBE single point on a slab in our DFT code, with a search for lower electronic states, 2 runs (72 to 91 atoms): 29 to 40 s each on 16 vCPUs (AMD EPYC).", "searches for saddles and their ends with a learned potential, and not DFT (91 atoms): 30 s on one shared H100.", "rev-vdW-DF2 force constants of an adsorbate by finite differences in our DFT code, 4 runs (91 atoms): 592 to 2,147 s each on 16 vCPUs (AMD EPYC, Intel Xeon)."]}